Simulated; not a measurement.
{"formula": "Zn2In2S5", "space_group": "R3m", "property": "relaxed structure and ground state", "method": {"name": "r²SCAN", "program": "dft", "in_general": "The crystal is relaxed with density functional theory in a plane-wave PAW code, using r²SCAN, a meta-GGA functional, with spin. DFT starts from a learned potential's guess (PET-MAD or PET-OMat) where that lies near the starting structure, and from the starting structure too where the guess goes far. A few collinear magnetic orders are tried wherever a moment survives, and the relaxation keeps the starting symmetry unless such an order lowers it. All this is at 0 K, for perfectly ordered crystals, without zero-point energy, spin–orbit coupling, a Hubbard U or long-range dispersion forces."}, "values": {"volume_Å3_per_atom": 22.13, "density_g_per_cm3": 4.34, "formation_energy_eV_per_atom": -0.783, "cohesive_energy_eV_per_atom": 3.28, "band_gap_eV": 0.28, "least_direct_gap_eV": 0.28, "magnetic_order": "none"}, "structure": {"cell": {"a": 3.882, "c": 45.786}, "sites": [["Zn", "3a", 0, 0, 0], ["Zn", "3a", 0, 0, 0.1695], ["In", "3a", 0, 0, 0.4068], ["In", "3a", 0, 0, 0.5854], ["S", "3a", 0, 0, 0.0956], ["S", "3a", 0, 0, 0.2239], ["S", "3a", 0, 0, 0.3523], ["S", "3a", 0, 0, 0.4894], ["S", "3a", 0, 0, 0.9513]], "relaxed_in": "r²SCAN", "starting_structure": "a calculated one from the Materials Project", "before_relaxation": {"space_group": "R3m", "cell": {"a": 3.922, "c": 46.897}, "sites": [["Zn", "3a", 0, 0, 0], ["Zn", "3a", 0, 0, 0.1711], ["In", "3a", 0, 0, 0.4051], ["In", "3a", 0, 0, 0.5868], ["S", "3a", 0, 0, 0.094], ["S", "3a", 0, 0, 0.2259], ["S", "3a", 0, 0, 0.3517], ["S", "3a", 0, 0, 0.4911], ["S", "3a", 0, 0, 0.9521]]}}, "notes_on_the_results": {"notes": ["Relaxed Zn₂In₂S₅: space group R3m, 9 atoms in the primitive cell, 22.13 Å³ per atom, 4.34 g/cm³", "Neighbours: Zn1 and Zn2 have 4 S at 2.23 to 2.49 Å [ZnS₄ tetrahedron, angles 105 to 113°]. In1 has 4 S (3 at 2.46 and 1 at 2.50 Å) [InS₄ tetrahedron, angles 104 to 114°]. In2 has 6 S (3 at 2.58 and 3 at 2.69 Å) [InS₆ octahedron, angles 85 to 97°]. S1 has 3 In at 2.46 Å. S2 and S5 have 1 Zn at 2.23 to 2.49 Å and 3 In at 2.58 to 2.69 Å. S3 has 3 Zn at 2.40 Å and 1 In at 2.50 Å. S4 has 3 Zn at 2.32 Å. The shortest Zn–Zn distance is 3.88 Å and In–In 3.88 Å.", "The strongest bonds, judged by their lengths, form layers, and the shortest contact between those is Zn–S at 3.38 Å.", "Formation energy: −0.783 eV per atom, from hcp Zn (space group P6_3/mmc), tetragonal In (space group I4/mmm) and orthorhombic S₈ (space group Fddd).", "Magnetism: no moments survive from a start with parallel spins.", "Band gap (r²SCAN): 0.28 eV, direct, at Γ. The valence bands are as high at the zone-boundary point k = (0, 0, 1.5), to within 0.01 eV. Here k is in the reciprocal axes of the conventional cell."]}, "run_times": {"this_calculation": ["r²SCAN single point, 4 runs (9 atoms): from 4 s (100 k-points, light settings) to 7 s (100 k-points, spin-polarised, light settings) on 4 vCPUs (AMD EPYC), summing to 25 s.", "r²SCAN relaxation (9 atoms, 121 k-points, 7 steps): 12 s on 4 vCPUs (AMD EPYC).", "r²SCAN relaxation (9 atoms, 200 k-points, 2 steps): 8 s on 16 vCPUs (AMD EPYC).", "r²SCAN single point with band energies, 2 runs (9 atoms, 128 k-points): 8 s (bands at 13 k-points) and 15 s (bands at 88 k-points) on 4 vCPUs (AMD EPYC).", "Together these used 6.1 vCPU-minutes."]}}